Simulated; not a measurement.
{"material": "amorphous GeO₂", "defect": "interstitial Ag", "method": "These results are calculated by density functional theory, in the hybrid HSE06 unless a key names another functional. The film is modelled by 6 periodic cells, with no surface, which were chosen from 11 for a low energy and a wide gap. First the learned potential PET-MAD-S 1.6 quenched them from the melt at about 60 K/ps, with springs to keep hot anions from pairing. r²SCAN then aged each by keeping whichever of over 100 local disturbances lowered it, and r²SCAN+rVV10 relaxed it to zero stress. Plain r²SCAN then relaxed its atoms once more. Each site is a random hollow of a cell. The film only relaxes about the defect, and isn't melted or annealed with it, so an impurity that was there during growth may be bonded otherwise. The search can move the defect by a bond or more, and to another place at each charge. Our plane-wave PAW DFT code relaxed each charge at fixed volume and spin, first in r²SCAN (500 eV) from distorted starts and from the neighbouring charges' structures, and then in HSE06 (450 eV) from the best of those, at the k-point (¼, ¼, ¼), with Γ too for the band edges. Spin–orbit coupling and zero-point motion are left out. Charged cells have Kumagai and Oba's correction, and vertical levels that of Gake et al., both in our own code, with the film's dielectric constants from perturbation theory in r²SCAN, at Γ in one to three of its cells.", "known_error": "In our tests, mostly on vacancies, H and main-group guests in oxides and nitrides, a site's thermodynamic level in HSE06 moved by 0.05 eV in VASP at the same structures (root mean square), by 0.2 in a cell four times as large, and by 0.2 with 60% more starts, which moved a mean of six sites by 0.1. Most hardly moved, and a few by 1 eV or more. Those starts moved HSE06's vertical levels by 0.4 eV, and formation energies in both HSE06 and r²SCAN by 0.2, apart from two sites in Si₃N₄. Where we compared them, HSE06's gaps of such cells lay from about 1.5 eV under measured ones (SiO₂ and AlN) to about 1 over (Nb₂O₅), so whether a level near an edge is in a real film's gap isn't settled.", "check_against_measurements": "In HSE06, eleven vertical levels in amorphous oxides were 0.9 eV from measured absorption, photoemission and detrapping energies (root mean square), which misses our bar of 0.6, though an absorption also has the attraction that these leave out. The error in a change was 1.2 eV, against 2.1 for predicting none. HSE06's thermodynamic levels in two silicate glasses failed against redox potentials in melts: under 80% of pairs were in order, and changes were worse than predicting none. A melt compensates each charge and these cells don't, and the errors follow the defect's charge, by about 1 eV for each unit.", "definitions": "A level is the Fermi level at which two relaxed charges are equal in energy, whatever barrier lies between them. A vertical level keeps the atoms of its first charge, and has no attraction between electron and hole. Each method's edges are its own highest filled and lowest empty levels of the same cell with nothing added. They can be tail states, and they and the film's own traps can lie on the miscoordinated atoms that a fast quench leaves. U is the level at which a charge gains an electron less that at which it loses one. It is given only at sites where every carrier is on or beside the defect, and the spin on the Ag changes in both steps with no bond between anions made or broken, so its mean needn't be the difference of the mean levels. A carrier counts as spread if under about half of it lies in a sphere of 15 atoms' volume. So small a cell can't hold a shallow, hydrogen-like state. A state with no unpaired electron is spin-restricted. Each method has its own state of each charge, which is the lowest that it found, except that one with a spread carrier has to be 0.7 eV lower to count, and one with a carrier trapped elsewhere 0.5 eV. Charges that weren't tried can be lower, as the film itself can trap further carriers. A bond is any contact within 0.45 Å of the covalent radii's sum that no third atom bridges at over 80°. Formation energies have the Fermi level at the method's own valence edge, and exchange atoms with fcc Ag. They leave out what the glass itself gained, where undoing the defect shows a gain. If the Ag held all the change, its formal valence would be the charge. An atom's spin or share is that in its Voronoi cell.", "charges_tried": ["+2", "+1", "0", "−1"], "charges_left_out_as_too_large_for_the_cell": ["+3"], "site": "4 of 6", "place_angstrom": [10.73, 1.88, 1.86], "the_host_cells_atoms_by_number_of_bonds_in_r2scan": {"Ge": {"4": 35, "5": 1}, "O": {"2": 71, "3": 1}}, "structure_before_relaxing_made_from_the_r2scan_host": {"lattice_angstrom": [[11.869, 0.055, -0.05], [0.055, 12.059, -0.165], [-0.05, -0.165, 12.231]], "positions_angstrom": {"Ge1": [2.55, 2.88, 2.69], "Ge2": [0.16, 8.13, 9.55], "Ge3": [2.22, 9.86, 6.77], "Ge4": [2.23, 8.12, 4.3], "Ge5": [9.19, 2.96, 6.04], "Ge6": [11.21, 7.44, 3.66], "Ge7": [11.16, 3.97, 8.07], "Ge8": [5.9, 1.23, 11.0], "Ge9": [8.82, 8.25, 9.52], "Ge10": [4.68, 5.85, 8.45], "Ge11": [6.89, 10.37, 10.67], "Ge12": [6.5, 4.24, 6.69], "Ge13": [1.86, 4.73, -0.04], "Ge14": [11.54, 9.73, 1.49], "Ge15": [11.7, 7.22, 0.14], "Ge16": [7.9, 3.45, 0.23], "Ge17": [6.11, 8.48, 0.77], "Ge18": [5.13, 2.55, 4.39], "Ge19": [2.1, 11.96, 1.6], "Ge20": [2.7, 9.53, 9.87], "Ge21": [6.92, 7.27, 6.94], "Ge22": [1.34, 5.29, 4.46], "Ge23": [8.05, 2.07, 3.3], "Ge24": [4.08, 11.91, 5.46], "Ge25": [1.48, 6.04, 7.77], "Ge26": [4.33, 10.14, 2.8], "Ge27": [8.66, 8.74, 4.87], "Ge28": [9.0, 0.45, 7.82], "Ge29": [9.6, 11.22, 3.54], "Ge30": [2.97, 0.39, 11.22], "Ge31": [4.07, 6.73, 11.26], "Ge32": [6.05, 11.85, 8.08], "Ge33": [10.84, 10.35, 6.32], "Ge34": [8.56, 6.64, -0.04], "Ge35": [0.94, 2.29, 9.94], "Ge36": [9.85, 2.2, 10.27], "O37": [4.37, 1.22, 11.84], "O38": [3.28, 5.21, 11.53], "O39": [9.49, 7.68, 3.72], "O40": [2.87, 8.48, 5.87], "O41": [5.21, 7.05, 7.27], "O42": [9.08, 0.69, 3.06], "O43": [11.48, 9.03, -0.09], "O44": [8.48, 9.67, 10.5], "O45": [2.34, 1.27, 9.86], "O46": [1.59, 5.37, 6.18], "O47": [4.82, 11.51, 6.96], "O48": [8.25, 10.3, 4.19], "O49": [10.06, 11.11, 7.69], "O50": [2.01, 1.22, 2.9], "O51": [0.86, 10.82, 2.06], "O52": [10.17, 6.46, 0.57], "O53": [7.54, 5.65, 6.63], "O54": [7.71, 5.16, 0.26], "O55": [5.86, 9.32, 11.59], "O56": [7.14, 8.13, 5.43], "O57": [6.97, 11.96, 11.39], "O58": [2.97, 5.57, 8.55], "O59": [11.41, 1.43, 10.43], "O60": [11.81, 8.03, 2.08], "O61": [10.42, 8.44, 8.9], "O62": [5.25, 6.39, 10.01], "O63": [7.65, 2.96, 6.9], "O64": [6.16, 10.44, 9.09], "O65": [4.88, 11.04, 4.17], "O66": [0.99, 5.97, 0.82], "O67": [6.55, 1.58, 4.04], "O68": [5.6, 1.16, 9.27], "O69": [3.53, 10.83, 10.68], "O70": [0.2, 6.82, 10.7], "O71": [10.42, 4.11, 6.49], "O72": [7.63, 2.86, 1.83], "O73": [0.49, 8.37, 4.62], "O74": [2.22, 3.44, 1.09], "O75": [8.57, 6.8, 10.47], "O76": [0.52, 10.03, 7.06], "O77": [4.27, 3.02, 2.95], "O78": [3.05, 8.03, 10.7], "O79": [5.58, 4.02, 5.22], "O80": [4.06, 1.57, 5.38], "O81": [1.22, 7.71, 8.17], "O82": [4.9, 7.24, 0.55], "O83": [5.77, 9.34, 2.24], "O84": [9.91, 8.88, 6.08], "O85": [9.36, 2.65, 11.87], "O86": [0.59, 2.75, 8.27], "O87": [3.69, 11.22, 1.59], "O88": [1.74, 0.5, 0.17], "O89": [1.66, 3.67, 3.96], "O90": [2.48, 11.26, 5.71], "O91": [5.43, 4.32, 8.06], "O92": [10.85, 11.23, 4.78], "O93": [9.81, 1.43, 6.62], "O94": [7.74, 8.15, 8.17], "O95": [8.78, 1.07, 9.45], "O96": [2.99, 9.04, 3.05], "O97": [2.46, 6.46, 3.79], "O98": [8.94, 3.17, 4.34], "O99": [7.73, 7.87, 0.89], "O100": [10.05, 10.32, 2.1], "O101": [0.96, 9.63, 10.01], "O102": [9.92, 3.64, 9.26], "O103": [11.85, 5.51, 8.38], "O104": [7.47, 12.08, 7.09], "O105": [0.98, 3.76, 10.89], "O106": [3.17, 9.77, 8.22], "O107": [11.57, 5.76, 3.92], "O108": [6.6, 2.77, 11.36], "Ag109": [10.73, 1.88, 1.86]}}, "gap_in_hse06_ev": 5.14, "gap_in_r2scan_ev": 3.87, "levels": [{"charges": "+2/+1", "above_valence_edge_in_hse06_ev": 0.08, "below_conduction_edge_in_hse06_ev": 5.06, "above_valence_edge_in_r2scan_ev": -0.39}, {"charges": "+1/0", "above_valence_edge_in_hse06_ev": 4.46, "below_conduction_edge_in_hse06_ev": 0.68, "above_valence_edge_in_r2scan_ev": 3.36}, {"charges": "0/−1", "above_valence_edge_in_hse06_ev": 3.3, "below_conduction_edge_in_hse06_ev": 1.84, "above_valence_edge_in_r2scan_ev": 2.5}, {"charges": "+1/−1", "above_valence_edge_in_hse06_ev": 3.88, "below_conduction_edge_in_hse06_ev": 1.26, "above_valence_edge_in_r2scan_ev": 2.93}], "vertical_levels": [{"from_charge": "+2", "to_charge": "+1", "above_valence_edge_in_hse06_ev": 1.44, "below_conduction_edge_in_hse06_ev": 3.7}, {"from_charge": "+1", "to_charge": "+2", "above_valence_edge_in_hse06_ev": -1.0, "below_conduction_edge_in_hse06_ev": 6.13, "notes_on_hse06": ["Here it lies within the valence band."]}, {"from_charge": "0", "to_charge": "+1", "above_valence_edge_in_hse06_ev": 1.31, "below_conduction_edge_in_hse06_ev": 3.83}, {"from_charge": "0", "to_charge": "−1", "above_valence_edge_in_hse06_ev": 4.59, "below_conduction_edge_in_hse06_ev": 0.55}, {"from_charge": "−1", "to_charge": "0", "above_valence_edge_in_hse06_ev": 2.06, "below_conduction_edge_in_hse06_ev": 3.07}], "u_by_charge_in_hse06_ev": {"+1": 4.38, "0": -1.16}, "states_in_hse06": [{"charge": "+2", "unpaired_electrons": 1, "carriers": "on or beside the defect", "lowest_of_the_charges_tried_at_fermi_levels": "below 0.08 eV", "formation_energy_in_r2scan_ev": -1.6, "correction_included_in_hse06_ev": 1.55, "bonds_of_the_added_Ag": "O at 2.12, O at 2.23, O at 2.24, O at 2.31 Å", "atoms_with_most_spin": [{"atom": "Ag109", "spin": 0.56}, {"atom": "O49", "spin": 0.13, "from_the_added_atom_angstrom": 2.1, "bonds": "Ge at 1.79, Ge at 1.83, Ag at 2.12 Å"}, {"atom": "O61", "spin": 0.13, "from_the_added_atom_angstrom": 2.2, "bonds": "Ge at 1.79, Ge at 1.80, Ag at 2.24 Å"}], "unpaired_electrons_tried_in_either_method": [1], "starts": {"HSE06": 1, "r²SCAN": 17}, "largest_force_ev_per_angstrom": 0.036, "relaxed_positions_of_atoms_that_moved_over_0.15_angstrom": {"Ge2": [0.24, 8.04, 9.7], "Ge13": [1.76, 4.59, -0.03], "Ge17": [5.98, 8.39, 0.75], "Ge28": [8.87, 0.57, 7.69], "Ge31": [3.95, 6.64, 11.26], "Ge33": [10.89, 10.44, 6.2], "Ge35": [0.93, 2.11, 9.9], "O38": [3.06, 5.16, 11.4], "O41": [5.33, 7.18, 7.42], "O45": [2.26, 1.01, 9.84], "O47": [4.81, 11.37, 6.9], "O49": [10.07, 11.27, 7.61], "O54": [7.75, 5.09, -0.03], "O55": [5.83, 9.17, 11.52], "O57": [6.83, 11.91, 11.41], "O59": [11.34, 1.13, 10.2], "O61": [10.55, 8.84, 9.2], "O66": [0.88, 5.82, 0.84], "O70": [0.1, 6.73, 10.78], "O75": [8.74, 6.9, 10.5], "O76": [0.52, 10.19, 7.1], "O78": [2.95, 7.95, 10.61], "O80": [4.19, 1.59, 5.45], "O82": [4.7, 7.23, 0.56], "O94": [8.0, 8.16, 8.12], "O99": [7.59, 7.74, 0.87], "O103": [11.99, 5.4, 8.49], "O105": [0.86, 3.45, 11.0], "O106": [3.09, 9.89, 8.27], "Ag109": [11.18, -0.91, -2.68]}}, {"charge": "+1", "unpaired_electrons": 0, "carriers": "on or beside the defect", "lowest_of_the_charges_tried_at_fermi_levels": "above 0.08 eV and below 3.88 eV", "formation_energy_in_r2scan_ev": -1.99, "correction_included_in_hse06_ev": 0.5, "bonds_of_the_added_Ag": "O at 2.29, O at 2.36, O at 2.44 Å", "unpaired_electrons_tried_in_either_method": [0, 2], "starts": {"HSE06": 1, "r²SCAN": 16}, "largest_force_ev_per_angstrom": 0.026, "relaxed_positions_of_atoms_that_moved_over_0.15_angstrom": {"Ge2": [0.19, 7.98, 9.55], "O49": [10.14, 11.24, 7.67], "Ag109": [11.22, -0.7, -2.22]}}, {"charge": "0", "unpaired_electrons": 1, "carriers": "on or beside the defect", "formation_energy_in_r2scan_ev": 1.37, "bonds_of_the_added_Ag": "O at 2.41, O at 2.45, Ge at 2.69 Å", "atoms_with_most_spin": [{"atom": "Ge14", "spin": 0.39, "from_the_added_atom_angstrom": 2.7, "bonds": "O at 1.75, O at 1.76, O at 1.78, Ag at 2.69 Å"}, {"atom": "Ag109", "spin": 0.21}, {"atom": "O43", "spin": 0.11, "from_the_added_atom_angstrom": 2.9, "bonds": "Ge at 1.76, Ge at 1.91 Å"}, {"atom": "O51", "spin": 0.1, "from_the_added_atom_angstrom": 3.8, "bonds": "Ge at 1.73, Ge at 1.78 Å"}], "unpaired_electrons_tried_in_either_method": [1], "starts": {"HSE06": 1, "r²SCAN": 19}, "largest_force_ev_per_angstrom": 0.03, "relaxed_positions_of_atoms_that_moved_over_0.15_angstrom": {"Ge2": [0.2, 7.99, 9.78], "Ge14": [11.16, 10.34, 0.79], "Ge15": [11.61, 7.13, 0.39], "Ge19": [1.96, 12.02, 1.54], "Ge26": [4.23, 10.24, 2.73], "O38": [3.13, 5.25, 11.56], "O43": [11.07, 8.87, -0.17], "O45": [2.28, 1.14, 9.77], "O47": [4.95, 11.32, 6.84], "O49": [10.17, 11.21, 7.74], "O51": [0.72, 10.83, 1.76], "O52": [10.06, 6.31, 0.63], "O60": [11.88, 7.91, 1.98], "O61": [10.48, 8.32, 9.08], "O65": [4.77, 11.2, 4.06], "O66": [0.77, 5.65, 0.94], "O70": [0.36, 6.76, 10.99], "O75": [8.44, 6.83, 10.59], "O80": [4.17, 1.61, 5.55], "O81": [1.25, 7.68, 8.37], "O83": [5.68, 9.46, 2.17], "O87": [3.56, 11.3, 1.52], "O99": [7.63, 7.82, 1.0], "O101": [0.92, 9.58, 10.16], "O105": [1.0, 3.61, 10.91], "Ag109": [10.88, -0.78, -1.55]}}, {"charge": "−1", "unpaired_electrons": 0, "carriers": "on or beside the defect", "lowest_of_the_charges_tried_at_fermi_levels": "above 3.88 eV", "formation_energy_in_r2scan_ev": 3.87, "correction_included_in_hse06_ev": -0.04, "bonds_of_the_added_Ag": "O at 2.19, Ge at 2.37 Å", "unpaired_electrons_tried_in_either_method": [0], "starts": {"HSE06": 1, "r²SCAN": 21}, "largest_force_ev_per_angstrom": 0.03, "relaxed_positions_of_atoms_that_moved_over_0.15_angstrom": {"Ge2": [0.18, 8.04, 9.94], "Ge9": [8.85, 8.18, 9.67], "Ge14": [11.11, 10.37, 0.73], "Ge15": [11.61, 7.09, 0.43], "Ge19": [1.91, 11.96, 1.55], "Ge26": [4.21, 10.24, 2.74], "Ge34": [8.47, 6.6, 0.11], "Ge36": [9.75, 2.39, 10.13], "O37": [4.33, 1.29, 11.69], "O38": [3.16, 5.25, 11.64], "O41": [5.26, 7.06, 7.41], "O42": [9.06, 0.56, 2.98], "O43": [11.11, 8.77, -0.12], "O45": [2.23, 1.14, 9.76], "O47": [4.93, 11.3, 6.85], "O50": [1.82, 1.22, 2.88], "O51": [0.76, 10.72, 1.78], "O52": [10.05, 6.26, 0.67], "O54": [7.54, 5.14, 0.35], "O59": [11.3, 1.56, 10.22], "O60": [11.94, 7.77, 2.05], "O61": [10.48, 8.26, 9.15], "O62": [5.24, 6.19, 10.12], "O65": [4.76, 11.18, 4.08], "O66": [0.72, 5.56, 0.96], "O70": [0.42, 6.72, 11.04], "O72": [7.66, 2.68, 1.73], "O74": [2.35, 3.35, 1.09], "O75": [8.42, 6.8, 10.64], "O77": [4.23, 2.84, 2.99], "O78": [3.22, 8.03, 10.6], "O80": [4.2, 1.6, 5.55], "O81": [1.25, 7.73, 8.48], "O83": [5.67, 9.46, 2.19], "O85": [9.34, 2.85, 11.74], "O87": [3.56, 11.32, 1.54], "O90": [2.46, 11.4, 5.81], "O94": [7.83, 8.07, 8.27], "O98": [9.01, 3.07, 4.23], "O99": [7.64, 7.84, 1.03], "O100": [10.1, 10.07, 2.18], "O101": [0.97, 9.59, 10.28], "O102": [9.87, 3.76, 9.07], "O106": [3.06, 9.9, 8.26], "Ag109": [10.95, -0.08, -0.85]}}]}